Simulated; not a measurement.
{"formula": "MgS", "space_group": "R3m", "property": "Seebeck coefficient against doping and temperature", "of": {"carriers": "holes"}, "method": {"name": "Boltzmann equation at a constant relaxation time, on HSE06's bands with spin–orbit coupling, as our own script fitted them to its levels and r²SCAN's", "program": "The DFT code and BoltzTraP2 26.3.1", "known_error": "In our only tests with gaps over 1 eV in r²SCAN, on three oxides and TiCoSb, whose gaps reach 2.2 eV, it fell short of all 14 measured coefficients, typically by a third. Our checks add no k-points between the lines that a note describes, so a value can occasionally be off by several times what they show, above all where many bands cross near an edge, as in a supercell."}, "notes": ["Each mass is that of one parabolic band with as many holes and the same conductivity or Seebeck coefficient.", "The values without an axis are for grains of all orientations side by side.", "While one sign of carrier conducts, the coefficient depends on how the relaxation time changes with energy, and not on its length. The second set of values has scattering in proportion to the density of states, which in doped crystals missed measurements by more, nearly always falling short, and sometimes had the wrong sign.", "Doping only moves the Fermi level in the static crystal's bands, which is crude at 10²¹ per cm³. Phonon drag and polarons are left out, and whether the crystal can be so doped or so heated isn't calculated.", "The remaining notes are on the crystal's structure and ground state.", "The gap in r²SCAN is typically 20 to 30% too narrow, by our tests."], "caution": "Some of these results are doubtful; see the notes after them.", "structure": {"cell": {"a": 4.021, "c": 77.766}, "sites": [["Mg", "3a", 0, 0, 0], ["Mg", "3a", 0, 0, 0.0832], ["Mg", "3a", 0, 0, 0.1664], ["Mg", "3a", 0, 0, 0.2496], ["Mg", "3a", 0, 0, 0.6248], ["Mg", "3a", 0, 0, 0.7083], ["Mg", "3a", 0, 0, 0.7915], ["Mg", "3a", 0, 0, 0.8747], ["S", "3a", 0, 0, 0.0316], ["S", "3a", 0, 0, 0.1148], ["S", "3a", 0, 0, 0.198], ["S", "3a", 0, 0, 0.2812], ["S", "3a", 0, 0, 0.6564], ["S", "3a", 0, 0, 0.7398], ["S", "3a", 0, 0, 0.823], ["S", "3a", 0, 0, 0.9062]], "relaxed_in": "r²SCAN", "starting_structure": "a guess, made by putting other elements into another crystal's structure, and relaxing or resizing it with learned potentials"}, "values": {"net_doping_per_cm3": [1e+18, 1e+19, 1e+20, 1e+21], "seebeck_coefficient_microvolt_per_K": {"300 K": [557, 361, 180, 102], "600 K": [710, 513, 323, 176], "900 K": [800, 602, 407, 230]}, "seebeck_coefficient_with_scattering_by_density_of_states_microvolt_per_K": {"300 K": [485, 288, 104, 36], "600 K": [602, 405, 213, 83], "900 K": [684, 486, 292, 131]}, "seebeck_coefficient_by_axis_microvolt_per_K": {"a": {"300 K": [626, 429, 244, 111], "600 K": [756, 558, 364, 188], "900 K": [825, 626, 429, 241]}, "c": {"300 K": [513, 315, 122, null], "600 K": [null, null, null, null], "900 K": [null, null, null, null]}}, "conductivity_over_relaxation_time_1e18_per_ohm_m_s": {"300 K": [0.014, 0.14, 1.2, 7.1], "600 K": [0.0091, 0.091, 0.87, 7.4], "900 K": [0.0078, 0.078, 0.77, null]}, "conductivity_over_relaxation_time_by_axis_1e18_per_ohm_m_s": {"a": {"300 K": [0.0085, 0.085, 0.86, 8.8], "600 K": [0.0088, 0.088, 0.88, 9.0], "900 K": [0.0089, 0.089, 0.89, 8.9]}, "c": {"300 K": [0.026, 0.26, 1.9, null], "600 K": [null, null, null, null], "900 K": [null, null, null, null]}}, "fermi_level_below_the_valence_band_top_eV": {"300 K": [-0.11, -0.05, 0.02, 0.13], "600 K": [-0.29, -0.17, -0.05, 0.1], "900 K": [-0.5, -0.33, -0.14, 0.06]}, "conductivity_mass_in_electron_masses": {"300 K": [1.9, 2.0, 2.4, 4.0], "600 K": [3.1, 3.1, 3.2, 3.8], "900 K": [3.6, 3.6, 3.7, null]}, "seebeck_mass_in_electron_masses": {"300 K": [1.6, 1.6, 1.7, 3.7], "600 K": [2.7, 2.7, 2.8, 3.9], "900 K": [3.6, 3.6, 3.7, 4.1]}, "highest_power_factor_over_relaxation_time_1e10_W_per_m_K2_s": {"300 K": 7.4, "600 K": 23, "900 K": null}, "doping_at_that_power_factor_per_cm3": {"300 K": 1e+21, "600 K": 1e+21, "900 K": null}, "seebeck_coefficient_at_that_power_factor_microvolt_per_K": {"300 K": 102, "600 K": 176, "900 K": null}, "gap_of_these_bands_eV": 4.51}, "ground_state": {"method": "r²SCAN", "program": "dft", "energy_above_hull_meV_per_atom": 25, "magnetic_order": "none"}, "notes_on_the_results": {"notes": ["The bands are r²SCAN's, corrected by a fit to HSE06's own levels at 34 k-points. Near the edges the fit misses a point that is left out of it by about 1 meV, on average.", "The bands have a gap of 4.51 eV, against a gap of 4.12 eV in r²SCAN with spin–orbit coupling.", "The sums count the calculated bands' states within 1.2 eV of the band edges, with BoltzTraP2's limit on the Fermi function's argument (fd._FD_XMAX) set to 60. For the second set, our script finds the mean squared velocity at each energy in bins of 0.005 meV, on up to eight randomly shifted k-meshes.", "BoltzTraP2 interpolated the bands from 328 k-points that symmetry leaves distinct, and misses further points near the edges by about 2 meV. The crystal's lattice planes lie up to 25.9 Å apart, so each k-point near a band edge was put on a line of 16 across the zone, at right angles to those planes. As a check, the sums were repeated with lines of half as many, and with a Fourier series that is smoother from one line to the next, each time with other random shifts. That changes the given tables of Seebeck coefficients and conductivities by 5% or less, with a coefficient's size taken as at least 86 μV/K and at most 500. Any that it changes by over 5%, or doesn't give, is null, as is an axis's coefficient wherever its conductivity is. So is any mass or power factor that rests on one, or itself changes by over 10%, or whose best doping isn't settled.", "The highest power factor is sought among the dopings of 10¹⁷ to 10²¹ per cm³ that give the coefficient the carriers' own sign, and leave the Fermi level within 0.5 eV of the gap. At 300 and 600 K it is still rising at one of those limits.", "The remaining notes are on the crystal's structure and ground state.", "The crystal lies 25 meV per atom above another structure of this formula, a measured one (COD 9008672) in space group Fm-3m."]}, "run_times": {"this_property": ["r²SCAN+SOC single point with band energies, 4 runs (16 atoms, 49 k-points): from 10 s (bands at 4 k-points) to 60 s (bands at 42 k-points) on 16 vCPUs (Intel Xeon), summing to 1.7 min.", "Gaussian-process model of a hybrid's correction to the bands, 3 runs: 1 to 2 s each on 4 vCPUs (AMD EPYC), summing to 4 s.", "HSE06+SOC single point with band energies, 2 runs (16 atoms, 16 k-points, light settings): 6.8 min (bands at 12 k-points) and 8.3 min (bands at 18 k-points) on 32 vCPUs (Intel Xeon).", "r²SCAN+SOC single point with band energies, 3 runs (16 atoms, 49 k-points): from 2.0 min (bands at 98 k-points) to 2.5 min (bands at 99 k-points) on 16 vCPUs (Intel Xeon), summing to 6.7 min.", "BoltzTraP2, band interpolation and Boltzmann transport, 3 runs (16 atoms, 44 bands): from 43 s (168 irreducible k-points) to 2.0 min (328 irreducible k-points) on 4 vCPUs (AMD EPYC), summing to 4.6 min.", "Together these used 11 vCPU-hours."]}}